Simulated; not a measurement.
{"formula": "MgAl2VO6", "space_group": "P1", "property": "a calculation that gave no result", "of": {"calculation": "magnetocrystalline anisotropy", "settings": {"functional": "r2SCAN", "self-consistent": false}}, "method": {"name": "magnetocrystalline anisotropy, for the crystal as relaxed in r²SCAN+U (U = 1 eV on V)", "program": "dft"}, "notes": ["The remaining notes are on the crystal's structure and ground state.", "r²SCAN+U can choose the wrong magnetic order, or give one to a crystal that really has none.", "A U can give moments to a compound with one d electron that really has none, as it does the metal SrVO₃, and VO₂, whose ions really pair."], "structure": {"cell": {"a": 4.846, "b": 4.913, "c": 5.226, "alpha": 62.06, "beta": 89.72, "gamma": 60.77}, "sites": [["Mg", "1a", 0, 0, 0], ["Al", "1a", 0.2964, 0.4177, 0.8691], ["Al", "1a", 0.7873, 0.4323, 0.3655], ["V", "1a", 0.4945, 0.0099, 0.4767], ["O", "1a", 0.0834, 0.5019, 0.1658], ["O", "1a", 0.2113, 0.9071, 0.6589], ["O", "1a", 0.4263, 0.9114, 0.1669], ["O", "1a", 0.5815, 0.2409, 0.6605], ["O", "1a", 0.6723, 0.2536, 0.1719], ["O", "1a", 0.9081, 0.5393, 0.6516]], "relaxed_in": "r²SCAN+U (U = 1 eV on V)", "starting_structure": "a calculated one from the Alexandria database"}, "ground_state": {"method": "r²SCAN+U", "program": "dft", "energy_above_hull_meV_per_atom": 57, "magnetic_order": "ferromagnetic"}, "notes_on_the_results": {"notes": ["The anisotropy is not settled, since second variation couldn't be solved, and self-consistent runs alone aren't made for an order of so low a symmetry. The finest k-mesh has 180 points, with a smearing of 0.05 eV."]}, "run_times": {"this_calculation": ["r²SCAN single point with force-theorem magnetic anisotropy, stopped by an error (10 atoms, 5×5×5 k-mesh, spin-polarised): 24 s on 16 vCPUs (AMD EPYC).", "r²SCAN single point (10 atoms, 5×5×5 k-mesh, spin-polarised): 37 s on 4 vCPUs (AMD EPYC).", "r²SCAN single point (10 atoms, 180 k-points, spin-polarised): 18 s on 16 vCPUs (AMD EPYC).", "pymatgen, Ewald sums of magnetic dipoles: 1 s on 4 vCPUs (Intel Xeon).", "Together these used 14 vCPU-minutes."]}}